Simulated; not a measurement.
{"fragment": "Ru(Me-amd)2(CO)2", "formula": "RuC10H18N4O2", "covered_by": "CH3CH(CH2)CH3*, 3 in the cell, or 1.9 a nm²", "abbreviations": {"CH3CH(CH2)CH3": "isobutyl, C4H9", "Me-amd": "N,N'-dimethylacetamidinate, C4H9N2"}, "face": "RuAl(100)", "about": "Part of a network of reactions for the thermal atomic layer deposition of RuAl on itself. The slab was cut from the crystal at rev-vdW-DF2's lattice (a = 2.993 Å), and is 8.8 Å thick, with its lowest 57% of atoms held and Al outermost. In rev-vdW-DF2 it had the lowest surface energy of 8 endings of 5 low-index faces that aren't polar, each in its smallest cell, at chemical potentials midway between those of the film's equilibria with its two neighbouring solids. In rev-vdW-DF2's tests of this slab with Cl, CO and an adatom, a finer k-mesh than the energies' moved an energy of adsorption by up to 0.02 eV (0.9%), a wider cell (where the site was the same) by 0.02 eV (0.9%), and more held layers by 0.02 eV (1.2%), where the percentages are of those energies' mean size.", "method": "Plane-wave PAW DFT in our DFT code. rev-vdW-DF2 made the structures and vibrations, from starts that learned potentials proposed, and r²SCAN+rVV10, optB88-vdW and RPBE are single points on those structures. optB88-vdW is close kin to rev-vdW-DF2, so their agreement shows little. RPBE has no dispersion, so it binds large fragments too weakly, to the slab and to each other. A star marks what is adsorbed. Energies are electronic, with no zero-point energy unless they say so. PET-MAD ran with D3 dispersion. The slab is Al72Ru54, with its lowest 72 atoms held, in a cell of 1.61 nm² by 32.5 Å, with a dipole correction. Its k-mesh is 2×2 shifted for structures and 3×3 for energies, which are extrapolated from a Gaussian smearing of 0.2 eV. Each energy had a search for lower electronic states. rev-vdW-DF2's also tested for a magnet, and the other methods have spin only where it found one. In a bond or a structure the slab's atoms are marked (s) and the layer's (l), and z is from the slab's highest atom under the layer alone. Atoms count as bonded within 1.22 times the sum of their covalent radii plus 0.1 Å, and hollows of different stacking aren't told apart. Wavenumbers are with the slab held still, so by the reduced mass the stretch of a bond to one of its atoms is too low, by up to about half where that atom is much the lighter. The layer is held still too, so the stretch of a heavy atom's bond to one of its light atoms can be several times too low. The layer's copies are spectators, and whatever the equation names is added to them. Every structure has that same count, which stay whole on the slab but are arranged anew, and its energy is taken against the layer alone, as its own search arranged it, which needn't be the lowest way. What is added can squeeze the spectators into the rest of a small cell, which can cost more than on a wide face at this coverage. Only a metal atom that is added, bare or in a complex, may bond to spectators, and not if one of its ligands is their like. Any other bond to one counts as another species, and so as another step. Whether such a layer would form, or last at a process's temperature, isn't tested here.", "the_layer_alone_in_rev-vdW-DF2": {"copies_by_their_bonds": {"C to 1 Al": 3}}, "known_errors": ["Against 9 binding energies of H, O and small molecules on Ru, Rh and Ir, derived from measurements, the mean absolute error was 0.33 eV (29% of the mean size) in rev-vdW-DF2, 0.49 (43%) in r²SCAN+rVV10, 0.33 (29%) in optB88-vdW and 0.29 (25%) in RPBE. In rev-vdW-DF2, all of them were too strong. RPBE's error is mostly that of NH₃ and two alkanes, which it binds too weakly or not at all. In rev-vdW-DF2, 7 differences between them of over 0.2 eV (0.61 on average) were 25% off, and 100% had the right sign. So rev-vdW-DF2 missed our pass mark (0.2 eV and 25%, with differences under 50% off and 85% right in sign). Trends between faces are barely tested. No measured case had a halogen, a precursor or a large ligand, or was on Mo or a compound.", "In all 26 whole reactions that were checked against tabulated enthalpies (of metal halides, carbonyls and RuO₄), all four methods put the way from the gaseous precursor to the film too far uphill, by a mean 1.6 to 1.9 eV a molecule (47% to 57% of the mean size). Their spread doesn't show this error, and how it's shared among the steps is unknown.", "That check is of clean faces. Among spectators only two values were checked, water's binding among O on Ru and CO's barrier to burning among O on Rh (with 0.44 of a layer, against the measured 0.5), and the mean absolute error was 0.18 eV (20% of the mean size) in rev-vdW-DF2, 0.33 (37%) in r²SCAN+rVV10, 0.18 (21%) in optB88-vdW and 0.27 (30%) in RPBE. These are too few for a pass.", "A lower arrangement may exist. A fragment that is no step's reactant has seldom had such a start.", "Of 161 random states and tops on covered faces, a search twice as long from another seed found one lower by over 0.1 eV for 29 (18%), by 1.12 eV at most, and only a higher one for 25. It found one for 1 of the 2 that had none.", "In 14 random cases with no spin in the narrower cells, VASP's r²SCAN+rVV10 gave the saddles' heights over their two ends within 0.008 eV of this program's on average (1.0% of their mean size), and 0.04 eV at worst."], "search": "The learned potential PET-MAD relaxed 56 starts, and then 96 changes to the lowest. The starts brought the free molecule down onto the layer or into a hole in it, or took its poses from the clean face, so a lower form may lie behind a barrier. One more had DFT's state on the clean face, held while the spectators settled. Another learned potential relaxed the lowest again. DFT relaxed 6 of the proposed structures.", "reaction": "Ru(Me-amd)2(CO)2(g) → Ru(Me-amd)2(CO)2*", "its_energy_eV": {"covered": {"rev-vdW-DF2": -2.52, "optB88-vdW": -2.92, "signs": "differ, but only by RPBE's"}, "clean": {"rev-vdW-DF2": -2.19, "r²SCAN+rVV10": -2.23, "optB88-vdW": -2.43, "RPBE": -0.07}}, "rise_from_the_clean_face_eV": {"rev-vdW-DF2": -0.33, "optB88-vdW": -0.49, "signs": "differ, but only by RPBE's"}, "entrance": "PET-MAD pressed the molecule through the layer onto the slab and lifted it off in several ways, and DFT relaxed only the highest point of the lowest one or two, with the height of its centre held and springs that keep its bonds from stretching far, which can raise it. A point whose layer then moved by over 0.8 Å is passed over, so the easiest way in may be lower. It lay 6.4 Å from the slab, and at -0.25 eV against the free molecule in rev-vdW-DF2. So no clear barrier over the gas was seen, but the potential may hide one further in. The layer moved by up to 0.4 Å in that relaxation, so a point further in may lie higher.", "in_rev-vdW-DF2": {"bonded": "Ru to 1 Al; N to 1 Al; C to 1 Al (×2); O to 1 Al (×2)", "bonded_on_the_clean_face": "Ru to 1 Al; N to 1 Al; O to 1 Al (×2); C to 1 Al", "bonds_to_the_slab_Å": {"Ru1–Al(s)": [3.06], "N21–Al(s)": [1.98], "C32–Al(s)": [2.53], "O33–Al(s)": [2.06], "C34–Al(s)": [2.04], "O35–Al(s)": [2.02]}, "own_bonds_Å": {"Ru1–N6": 2.12, "C2–N6": 1.44, "N6–C7": 1.33, "C7–C8": 1.5, "Ru1–N12": 2.12, "C7–N12": 1.34, "N12–C13": 1.44, "C17–N21": 1.46, "N21–C22": 1.35, "C22–C23": 1.51, "Ru1–N27": 2.1, "C22–N27": 1.33, "N27–C28": 1.46, "Ru1–C32": 1.8, "C32–O33": 1.22, "Ru1–C34": 1.99, "C34–O35": 1.28}, "bader_charge_e": -2.12, "bader_charges_e": {"Ru1": 0.99, "C2": 0.37, "N6": -1.11, "C7": 1.02, "C8": 0.01, "N12": -1.14, "C13": 0.37, "C17": 0.32, "N21": -1.32, "C22": 1.01, "C23": -0.01, "N27": -1.14, "C28": 0.31, "C32": 0.49, "O33": -1.29, "C34": 0.1, "O35": -1.28}, "work_function_eV": {"the_layer_alone": 3.75, "with_it": 3.17}, "to_the_nearest_spectators_Å": ["H26–H(l) 1.92", "H31–H(l) 2.14", "H3–H(l) 2.37"]}, "run_times": ["a search for a fragment's layers with the learned potential PET-MAD (269 atoms): 10,760 s on 16 vCPUs (AMD EPYC).", "anneals by molecular dynamics, and relaxations with a learned potential, and not DFT (165 atoms): 103 s on one shared H100.", "relaxations with a learned potential, and not DFT, 2 runs (165 to 200 atoms): 2 s each on one shared H100.", "rev-vdW-DF2 relaxation of a slab in our DFT code, 10 runs (165 to 200 atoms): 365 to 1,271 s each on 16 vCPUs (AMD EPYC, Intel Xeon).", "rev-vdW-DF2 single point on a slab in our DFT code, with a search for lower electronic states, 4 runs (165 atoms): 113 to 759 s each on 16 vCPUs (AMD EPYC, Intel Xeon).", "a search for a fragment's poses with the learned potential PET-MAD (161 atoms): 1,604 s on 16 vCPUs (AMD EPYC).", "a search for a fragment's poses among spectators with the learned potential PET-MAD (200 atoms): 4,339 s on 16 vCPUs (AMD EPYC).", "a search for spectators' places around a held fragment with the learned potential PET-MAD (200 atoms): 215 s on 16 vCPUs (AMD EPYC).", "r²SCAN+rVV10 single point on a slab in our DFT code, with a search for lower electronic states, 4 runs (165 to 200 atoms): 331 to 532 s each on 16 vCPUs (AMD EPYC, Intel Xeon).", "optB88-vdW single point on a slab in our DFT code, with a search for lower electronic states, 4 runs (165 to 200 atoms): 142 to 420 s each on 16 vCPUs (AMD EPYC, Intel Xeon).", "RPBE single point on a slab in our DFT code, with a search for lower electronic states, 4 runs (165 to 200 atoms): 102 to 195 s each on 16 vCPUs (AMD EPYC, Intel Xeon).", "a run of our DFT code that needed more memory, 3 runs (165 to 200 atoms): 323 to 895 s each on 16 vCPUs (Intel Xeon).", "rev-vdW-DF2 single point on a slab in our DFT code, with a search for lower electronic states, 3 runs (165 to 200 atoms): 189 to 257 s each on 32 vCPUs (AMD EPYC).", "rev-vdW-DF2 force constants of an adsorbate by finite differences in our DFT code, 6 runs (200 atoms): 1,138 to 3,386 s each on 16 vCPUs (AMD EPYC, Intel Xeon).", "rev-vdW-DF2 relaxation with a molecule's height held in our DFT code, with the learned potential PET-MAD choosing the steps, 2 runs (200 atoms): 532 to 1,754 s each on 16 vCPUs (AMD EPYC, Intel Xeon)."]}